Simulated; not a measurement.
{"formula": "Na2PtSe3", "space_group": "C2/m", "property": "orbital make-up of the electronic states", "method": {"name": "r²SCAN, with Löwdin's projections of the states", "program": "our DFT code", "known_error": "In our tests on 61 crystals, our DFT code and VASP agreed within 0.05 eV on a centre and 1 point on a share nine times in ten, but another choice of orbitals often changes a share by 10 to 60% of itself, and typically moves a centre by 0.1 eV, or by 0.3 for an early metal's d and 0.7 for a metal's p."}, "notes": ["Our DFT code projects the states on free atoms' orbitals, made orthogonal by Löwdin's method, and our own script averages over energy, so counts and shares are approximate.", "A shell's centre is the mean energy of the middle 80% of its filled states, over all its element's atoms, and its marks are the means around their 10% and 90% points. Its count includes its share of the bonds, so a formally empty shell has one too.", "Energies are from the valence-band top, and states are counted down to −12 eV, or −17 for Se 4p. A shell may have gaps between its marks, so its centre is a mean and needn't be a level. Weight in a distant band can pull a mark far out, and the centre too.", "The shares of the highest filled and the lowest empty state are means over any states that are degenerate with them. Those within 0.3 eV can differ, since a flatter band nearby can outweigh that state.", "The rest of the states lies in shells that aren't named, such as most elements' outer s, or in no orbital, as between the atoms. Most metals' empty p shells aren't projected on, so their neighbours' counts and shares take in part of that weight.", "These states are calculated without spin–orbit coupling, which would split Pt 5d and Se 4p."], "structure": {"cell": {"a": 6.722, "b": 11.66, "c": 7.162, "beta": 108.56}, "sites": [["Na", "2a", 0, 0, 0], ["Na", "2d", 0, 0.5, 0.5], ["Na", "4g", 0, 0.3441, 0], ["Pt", "4h", 0, 0.1672, 0.5], ["Se", "4i", 0.1996, 0, 0.7049], ["Se", "8j", 0.2451, 0.1863, 0.2947]], "relaxed_in": "r²SCAN", "starting_structure": "a calculated one from the Open Quantum Materials Database"}, "values": {"filled_shells": {"Pt 5d": {"electrons_per_atom": 8.4, "centre_eV": -3.53, "lower_mark_eV": -5.0, "upper_mark_eV": -1.1}, "Se 4p": {"electrons_per_atom": 4.7, "centre_eV": -2.34, "lower_mark_eV": -5.0, "upper_mark_eV": -0.4}}, "shares_within_0.3_eV_of_the_valence_band_top_percent": {"Se 4p": 82, "Pt 5d": 16, "the rest": 2}, "shares_within_0.3_eV_of_the_conduction_band_bottom_percent": {"Se 4p": 52, "Pt 5d": 32, "the rest": 16}, "shares_of_the_highest_filled_state_percent": {"Se 4p": 88, "Pt 5d": 11, "the rest": 2}, "shares_of_the_lowest_empty_state_percent": {"Se 4p": 48, "Pt 5d": 31, "the rest": 20}}, "ground_state": {"method": "r²SCAN", "program": "our DFT code", "energy_above_hull_meV_per_atom": 30, "magnetic_order": "none"}, "notes_on_the_results": {"notes": ["The remaining notes are on the crystal's structure and ground state.", "At its size, the gap in r²SCAN is typically 20 to 40% too narrow, by our tests, and can be under half the real one."]}, "run_times": {"this_property": ["Our DFT code, r²SCAN single point with density of states (12 atoms, 100 k-points, 800-point k-mesh for the density of states): 17 s on 16 vCPUs (AMD EPYC)."]}}